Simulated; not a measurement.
{"formula": "SrRuO3", "space_group": "R-3c", "property": "Bader charges", "method": {"name": "r²SCAN, with Bader's analysis of the density", "program": "our DFT code", "known_error": "In our tests on over 100 crystals, our DFT code's and VASP's mean charges of an element differed by 0.01 e in the median, and by about 0.3 e at most, in perchlorates, where our DFT code's match a calculation with all the electrons."}, "notes": ["A Bader charge is not an oxidation state: in a salt it's usually smaller, and in an alloy it also counts how the atoms share the space.", "Our own script averages the atoms' charges, and gives any maximum of the density on a bond between two like atoms of a non-metal or metalloid to those atoms.", "Electrons between the atoms, as in an electride, count as an atom's unless the density has a maximum there.", "The remaining notes are on the crystal's structure and ground state.", "Without a U, r²SCAN can turn an insulating oxide or halide with moments into a metal.", "r²SCAN can give a metal moments that are too large, or that the real one lacks, and can choose the wrong order."], "caution": "The crystal's structure or ground state is in some doubt; see the notes after the results.", "structure": {"cell": {"a": 5.598, "c": 13.414}, "sites": [["Sr", "6a", 0, 0, 0.25], ["Ru", "6b", 0, 0, 0], ["O", "18e", 0.447, 0, 0.25]], "relaxed_in": "r²SCAN", "starting_structure": "a calculated one from the Open Quantum Materials Database"}, "values": {"mean_charges_e": {"Sr": 1.63, "Ru": 1.84, "O": -1.16}, "mean_basin_volumes_Å3": {"Sr": 15.3, "Ru": 10.4, "O": 11.7}}, "ground_state": {"method": "r²SCAN", "program": "our DFT code", "energy_above_hull_meV_per_atom": 0, "magnetic_order": "ferromagnetic"}, "notes_on_the_results": {"notes": ["The remaining notes are on the crystal's structure and ground state.", "The Ru ions lie on a symmetry axis and, by a rough count from the net moment, may have their d level partly filled, and no run started from a Jahn–Teller distortion that alternates from ion to ion. So r²SCAN could have missed a gap that needs such a distortion, or an order of the orbitals or charges.", "The ground state leaves out spin–orbit coupling, which is strong on Ru, and can change or remove the moments, and with them the order and any gap."]}, "run_times": {"this_property": ["Our DFT code, r²SCAN single point with Bader charges (10 atoms, 9×9×9 k-mesh, spin-polarised): 13 s on 16 vCPUs (AMD EPYC)."]}}